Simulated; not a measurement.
{"formula": "Sr2(NO3)(OH)3", "space_group": "P-62m", "property": "point defect", "of": {"defect": "Sr vacancy"}, "method": {"name": "r²SCAN supercell at one k-point, searched from several starting structures in PBEsol, corrected for its size, and set against HSE06's band edges", "program": "VASP 6.6.1, with our DFT code for the band edges and the permittivity, and pydefect 0.10.1 for the correction", "known_error": "This sort of defect wasn't checked systematically, but donors' levels deeper than 0.1 eV were 0.4 eV from measured ones on average, and anion vacancies' 0.6 eV, and localised holes were up to 0.8 eV too deep; formation energies were 0.5 eV off for Schottky and Frenkel pairs, nearly all in halides, and a like calculation of neutral oxygen vacancies was 0.8 eV off."}, "notes": ["Charges from +2 to −2 were calculated, in a supercell of 72 atoms whose images lie 9.7 Å apart. There, at one mean-value k-point, away from Γ, VASP relaxed 28 defect structures with PBEsol, and then, with r²SCAN, the best at each charge that the defect held. A relaxation stops, often at its first step in the second functional, once it is predicted to gain under 4 meV more in the first or 8 meV in the second, and that gain is counted. One that runs out of steps may have up to 50 meV left. The size correction (after Kumagai and Oba) uses a static permittivity of 7.8 to 8.8 by axis.", "The remaining notes are on the crystal's structure and ground state.", "The gap in r²SCAN is typically 20 to 30% too narrow, by our tests."], "caution": "Some of these results are doubtful; see the notes after them.", "values": {"host_band_gap_eV": 4.74, "stable_charges": null, "transition_levels": [{"charges": "+1/0", "above_valence_band_eV": null, "below_conduction_band_eV": null}, {"charges": "0/-1", "above_valence_band_eV": null, "below_conduction_band_eV": null}, {"charges": "-1/-2", "above_valence_band_eV": 2.39, "below_conduction_band_eV": 2.36, "kind": "hole localised at the defect"}], "formation_energy_with_fermi_level_at_valence_band_top_eV": {"+1": 2.67, "0": null, "-1": 5.79, "-2": 8.18}, "formation_energy_with_fermi_level_in_mid_gap_eV": 3.42, "growth_for_these_energies": {"chemical_potentials_from_elements_at_0_K_eV": {"Sr": -5.34}, "in_equilibrium_with": ["N₂ gas at 1000 K and 1 bar", "solid Sr(OH)₂ from the Materials Project", "solid SrO from the Materials Project"]}, "unpaired_electrons": {"+1": 1, "0": 0, "-1": 1, "-2": 0}, "capture_of_a_carrier": {"charge_before": -1, "captures": "electron", "zero_phonon_line_eV": 2.36, "relaxation_energy_eV": 1.29, "mean_phonon_energy_meV": 80, "huang_rhys_factor": 16.3, "classical_barrier_to_nonradiative_capture_eV": 0.22, "emission_peak_if_radiative_eV": 1.06, "emission_width_at_300_K_eV": 0.79}}, "structure": {"cell": {"a": 6.596, "c": 3.555}, "sites": [["Sr", "2c", "1/3", "2/3", 0], ["N", "1a", 0, 0, 0], ["H", "3g", 0.3082, 0, 0.5], ["O", "3f", 0.8102, 0, 0], ["O", "3g", 0.4543, 0, 0.5]], "relaxed_in": "r²SCAN", "starting_structure": "a measured one from the Crystallography Open Database"}, "ground_state": {"method": "r²SCAN", "program": "our DFT code", "energy_above_hull_meV_per_atom": 0, "magnetic_order": "none"}, "notes_on_the_results": {"notes": ["Aligned by the mean electrostatic potential, HSE06's valence-band top lies 0.85 eV below r²SCAN's, and its conduction-band bottom 0.59 eV above r²SCAN's, whose gap is 3.30 eV with the supercell's settings. Unless it is said below, a deep level stays put while those edges move, so its depth changes by that edge's shift.", "The charges' crossing (+1/−2) lies 1.84 eV above the valence-band top. At the level (−1/−2) the hole is localised on a single O (one with 1 H and 3 Sr neighbours). Its energy is taken from the orbital that it empties, in the distorted cell with that orbital filled, since r²SCAN would spread it out, and moves with the valence-band top from r²SCAN to HSE06.", "At a charge of −2, its 9 nearest O (at first 2.62 to 2.80 Å away) move about 0.1 Å outwards, and its 6 nearest H (at first 2.90 Å away) move about 0.55 Å inwards. At a charge of +1, with one unpaired electron and 96% of the atoms' spin on two O, one H atom nearby moves 2.3 Å, and then has 1 O at 0.98 Å, while one other H atom moves 2.0 Å towards the site, and two O have formed a bond of 1.34 Å. At a charge of −1 the defect has the localised hole. 91% of its orbital is on one O. The O's bond to H, of 0.97 Å, lengthens by 0.02 Å, and its 3 bonds to Sr, of 2.49 to 2.56 Å, lengthen by between 0.19 and 0.39 Å. The O moves 0.26 Å relative to those neighbours.", "At a charge of 0 it or the atoms near it can rearrange, but the best such structure that was found misses being stable by 0.27 eV where it comes nearest: one H atom nearby moves 1.9 Å towards the site, and then has 1 O at 1.00 Å, while one other H atom moves 1.0 Å towards the site, and two O have formed a bond of 1.48 Å.", "By these energies the crystal can't form from H₂, N₂ and O₂ at 1000 K and 1 bar (−0.71 eV for H, −1.03 eV for N and −1.10 eV for O), so the growth that needs the least of those gases is taken, whether or not it is the best.", "At a charge of −1 the defect can capture an electron from the conduction-band bottom, which frees 2.36 eV. The atoms then move, by 3.6 amu^½ Å in mass-weighted distance, and give 1.29 eV to phonons, so the emission peaks at 1.06 eV. Of that relaxation, 0.49 eV is the correction for the cell's size, mostly for the ions' polarisation beyond it. The motion and its forces are only those within the cell. By the forces that set off that motion, the phonons' mean energy is 80 meV, and so the Huang–Rhys factor is 16. That makes the band 0.76 eV wide at half its height in the cold, and 0.79 eV at 300 K. The two states' parabolas cross 0.22 eV up, which is the classical barrier to capture without light. Any error in HSE06's gap passes into these energies. Stiff modes rule the phonons' mean energy, so the Huang–Rhys factor is a lower bound. The electron is taken from its band's edge, though by this method it first traps itself in this crystal, by 1.23 eV, which would lower the zero-phonon line by as much. In our tests in GaN, this method's emission peaks were 0.15 to 0.9 eV too low.", "At a charge of +2, +1 and 0 at least one starting structure didn't settle, or rearranged the whole cell, and is left out. At a charge of 0 or above, the vacancy's holes can bond the anions around it in many ways. So further starting structures brought those anions together, or moved one towards the empty site. The most promising new structures, if any, were also relaxed in r²SCAN, and count where it finds them clearly lower. A still lower one isn't ruled out.", "These further numbers aren't settled. A state at a charge of +2 isn't counted, since this method can't put a further, loosely held hole on the same footing as the trapped first one. If it is counted, then by r²SCAN's own states, at +2, +1, 0, −1 and −2, without the trapped one, (+2/+1) lies 0.45 eV above the valence-band top.", "The closed shell at a charge of 0 came out unstable beside a stable open one, from whose structure it wasn't started. So a lower form or spin of it may have been missed, and its energy and levels aren't settled. By this method a hole also traps itself in the perfect crystal, by 0.91 eV, so no more than the rest of its depth binds it to the defect.", "These numbers aren't settled, and are only for information. The charges that came out stable are +1, −1 and −2. With the Fermi level at the valence-band top, the formation energy came out at 4.50 eV at a charge of 0. Counted from the valence-band top, the runs put the level (+1/−1) at 1.56 eV.", "With the Fermi level less than 0.65 eV below the conduction-band bottom its energy is below zero, so it would form until it had pushed the Fermi level back.", "Only the nearest neighbours are listed, so longer bonds may be left out. HSE06 often makes so wide a gap too narrow, by a few tenths of an eV or, in the widest, by over 2 eV, so levels may lie further from one edge or both than is given, and one just inside the true gap may be missed. The edges' error also passes into the formation energies of charged states, and of those with a shallow or localised carrier."]}, "run_times": {"this_property": ["Our DFT code, r²SCAN single point (12 atoms, 112 k-points): 6 s on 4 vCPUs (AMD EPYC).", "Our DFT code, HSE06 single point with band energies (12 atoms, 54 k-points, bands at 2 k-points): 23 s on 16 vCPUs (AMD EPYC).", "Our DFT code, r²SCAN single point with band energies (12 atoms, 200 k-points, bands at 4 k-points): 7 s on 4 vCPUs (AMD EPYC).", "Our DFT code, r²SCAN DFPT Γ-point phonons, permittivity and Born charges with their ground state (12 atoms, 112 k-points, further k-points of its own for the field's response): 17 s on 16 vCPUs (AMD EPYC).", "pydefect, finite-size charge corrections, 34 runs: 2 to 5 s each on 4 vCPUs, summing to 84 s.", "Its runs, timed or not, include those on the perfect crystal, and any on an element, but not those behind its hull of competing phases."]}}